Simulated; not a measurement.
{"formula": "V4O7F5", "space_group": "P1", "property": "Bader charges", "method": {"name": "r²SCAN+U (U = 1 eV on V), with Bader's analysis of the density", "program": "our DFT code", "known_error": "In our tests on over 100 crystals, our DFT code's and VASP's mean charges of an element differed by 0.01 e in the median, and by about 0.3 e at most, in perchlorates, where our DFT code's match a calculation with all the electrons."}, "notes": ["Sites are numbered by element in the order of the structure's list, and are given only where an element's atoms differ by 0.05 e or more.", "A Bader charge is not an oxidation state: in a salt it's usually smaller, and in an alloy it also counts how the atoms share the space.", "Our own script averages the atoms' charges, and gives any maximum of the density on a bond between two like atoms of a non-metal or metalloid to those atoms.", "The remaining notes are on the crystal's structure and ground state.", "r²SCAN+U can choose the wrong magnetic order, or give one to a crystal that really has none.", "A U can give moments to a compound with one d electron that really has none, as it does the metal SrVO₃, and VO₂, whose ions really pair."], "values": {"mean_charges_e": {"V": 2.38, "O": -0.87, "F": -0.69}, "charges_of_unlike_sites_e": {"V1": 2.4, "V2": 2.43, "V3": 2.42, "V4": 2.26, "O1": -0.93, "O2": -0.88, "O3": -0.78, "O4": -0.89, "O5": -0.87, "O6": -0.84, "O7": -0.9}, "mean_basin_volumes_Å3": {"V": 6.6, "O": 14.4, "F": 13.5}}, "structure": {"cell": {"a": 5.224, "b": 5.113, "c": 8.916, "alpha": 74.81, "beta": 72.62, "gamma": 60.97}, "sites": [["V", "1a", 0, 0, 0], ["V", "1a", 0.211, 0.2252, 0.2392], ["V", "1a", 0.4349, 0.4409, 0.5109], ["V", "1a", 0.7147, 0.678, 0.7599], ["O", "1a", 0.0694, 0.0297, 0.1846], ["O", "1a", 0.119, 0.4902, 0.6374], ["O", "1a", 0.1489, 0.5177, 0.1079], ["O", "1a", 0.3389, 0.9211, 0.8924], ["O", "1a", 0.4092, 0.3369, 0.3584], ["O", "1a", 0.5735, 0.5469, 0.6778], ["O", "1a", 0.8046, 0.3617, 0.9384], ["F", "1a", 0.3387, 0.8379, 0.4325], ["F", "1a", 0.6059, -0.0161, 0.1469], ["F", "1a", 0.6725, 0.0424, 0.6029], ["F", "1a", 0.8792, 0.3881, 0.3965], ["F", "1a", 0.8929, 0.8542, 0.8656]], "relaxed_in": "r²SCAN+U (U = 1 eV on V)", "starting_structure": "a calculated one from the Alexandria database"}, "ground_state": {"method": "r²SCAN+U", "program": "our DFT code", "energy_above_hull_meV_per_atom": 5, "magnetic_order": "antiferromagnetic"}, "run_times": {"this_property": ["Our DFT code, r²SCAN+U single point with Bader charges (32 atoms, 96 k-points, spin-polarised): 2.6 min on 16 vCPUs (AMD EPYC)."]}}